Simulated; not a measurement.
{"series": "(CH3)3CNH2* → (CH3)3CNH* + H* on Al₃Ta(110)", "what_changes": "the layer that covers the face", "about": "These values are gathered from the members' own records, and the series may have further members that aren't given here. A pair of members is compared in the methods that have both. The methods disagree on it if two put it in opposite orders, each by more than any stated margin, and it's otherwise too close to tell if one is within that margin. Signs are counted likewise. A percentage is null where the mean size is within the margin. Agreement between methods doesn't show that they're right.", "quantities": [{"quantity": "the top above the free molecule, in eV", "methods_and_checks": ["Plane-wave PAW DFT. rev-vdW-DF2 made the structures and vibrations, from starts that learned potentials proposed, and r²SCAN+rVV10, optB88-vdW and RPBE are single points on those structures. optB88-vdW is close kin to rev-vdW-DF2, so their agreement shows little. RPBE has no dispersion, so it binds large fragments too weakly, to the slab and to each other. A star marks what is adsorbed. Energies are electronic, with no zero-point energy unless they say so. PET-MAD ran with D3 dispersion. A covered cell keeps its whole layer, and no barrier to getting through that is counted. Against 15 barriers of small molecules on Ru, Rh, Ir and NiAl, derived from measurements (three are those of functionals that match molecular beams, one of them RPBE), the mean absolute error was 0.41 eV (46% of the mean size) in rev-vdW-DF2, 0.50 (55%) in r²SCAN+rVV10, 0.35 (39%) in optB88-vdW and 0.16 (18%) in RPBE. On average rev-vdW-DF2 put the 7 from the gas 0.56 eV (77%) too low, the 5 splittings on the surface 0.29 eV (31%) too low and the 3 recombinations 0.28 eV (22%) too high. In rev-vdW-DF2, 29 differences between them of over 0.2 eV (0.87 on average) were 58% off, and 86% had the right sign. So rev-vdW-DF2 missed our pass mark (0.2 eV and 25%, with differences under 50% off and 85% right in sign). RPBE met it. Trends between faces are barely tested. No measured case had a halogen, a precursor or a large ligand, or was on Mo or a silicide. That check is of clean faces. Among spectators only two values were checked, water's binding among O on Ru and CO's barrier to burning among O on Rh (with 0.44 of a layer, against the measured 0.5), and the mean absolute error was 0.18 eV (20% of the mean size) in rev-vdW-DF2, 0.33 (37%) in r²SCAN+rVV10, 0.18 (21%) in optB88-vdW and 0.27 (30%) in RPBE. These are too few for a pass."], "members": [{"member": "none", "rev-vdW-DF2": 0.02, "r²SCAN+rVV10": 0.02, "optB88-vdW": -0.03, "RPBE": 0.85}, {"member": "Al*, 24 in the cell, or 17.2 a nm²", "rev-vdW-DF2": 0.16, "r²SCAN+rVV10": 0.16, "optB88-vdW": 0.07, "RPBE": 0.97}], "agreement": {"margin": 0.05, "all methods but RPBE": {"on_each_member's_sign": {"agree": 1, "disagree": 0, "too_close_to_tell": 1}, "on_each_pair's_order": {"agree": 1, "disagree": 0}}, "all methods": {"on_each_member's_sign": {"agree": 1, "disagree": 0, "too_close_to_tell": 1}, "on_each_pair's_order": {"agree": 1, "disagree": 0}}, "r²SCAN+rVV10 against rev-vdW-DF2": {"on_each_member's_sign": {"agree": 1, "disagree": 0, "too_close_to_tell": 1}, "on_each_pair's_order": {"agree": 1, "disagree": 0}, "mean_difference": 0.0, "mean_absolute_difference_as_percent_of_the_mean_size": 0.0, "mean_absolute_difference_in_changes_between_members_as_percent_of_their_mean_size": 0.0}, "optB88-vdW against rev-vdW-DF2": {"on_each_member's_sign": {"agree": 1, "disagree": 0, "too_close_to_tell": 1}, "on_each_pair's_order": {"agree": 1, "disagree": 0}, "mean_difference": -0.07, "mean_absolute_difference_as_percent_of_the_mean_size": 77.8, "mean_absolute_difference_in_changes_between_members_as_percent_of_their_mean_size": 28.6}, "RPBE against rev-vdW-DF2": {"on_each_member's_sign": {"agree": 1, "disagree": 0, "too_close_to_tell": 1}, "on_each_pair's_order": {"agree": 1, "disagree": 0}, "mean_difference": 0.82, "mean_absolute_difference_as_percent_of_the_mean_size": 911.1, "mean_absolute_difference_in_changes_between_members_as_percent_of_their_mean_size": 14.3}}}]}